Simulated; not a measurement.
{"formula": "Ca2CuZn5", "space_group": "Cmcm", "property": "electric field gradients and quadrupole couplings", "method": {"name": "r²SCAN", "program": "dft", "known_error": "In our tests on 74 crystals, 83 quadrupole couplings of various elements lay typically 10% from the measured ones, and within 25% four times in five, though small ones can be far off."}, "notes": ["The gradients are for atoms at rest. Vzz is the tensor's principal value of largest size. A coupling is the size of eQVzz/h, for the isotope's tabulated quadrupole moment Q (Stone, IAEA, INDC(NDS)-0833, 2021). A site's number counts its element's sites in the structure's order."], "caution": "Some of these results are doubtful; see the notes after them.", "structure": {"cell": {"a": 4.332, "b": 15.85, "c": 8.885}, "sites": [["Ca", "4a", 0, 0, 0], ["Ca", "4c", 0, 0.1985, 0.25], ["Cu", "4c", 0, 0.5594, 0.25], ["Zn", "4c", 0, 0.4034, 0.25], ["Zn", "8f", 0, 0.1847, 0.6095], ["Zn", "8f", 0, 0.3492, 0.5229]], "relaxed_in": "r²SCAN", "starting_structure": "a calculated one from the Alexandria database"}, "values": {"sites": {"Ca1": {"Vzz_1e21_V_per_m2": 1.61, "asymmetry": 0.97, "isotope": "43Ca", "quadrupole_coupling_size_MHz": 1.59, "highest_NQR_line_MHz": 0.306}, "Ca2": {"Vzz_1e21_V_per_m2": -1.39, "asymmetry": 0.24, "isotope": "43Ca", "quadrupole_coupling_size_MHz": 1.38, "highest_NQR_line_MHz": 0.293}, "Cu": {"Vzz_1e21_V_per_m2": 4.63, "asymmetry": 0.44, "Vzz_axis": "along a", "isotope": "63Cu", "quadrupole_coupling_size_MHz": 24.6, "highest_NQR_line_MHz": 12.7}, "Zn1": {"Vzz_1e21_V_per_m2": 2.43, "asymmetry": 0.79, "isotope": "67Zn", "quadrupole_coupling_size_MHz": 7.17, "highest_NQR_line_MHz": 1.96}, "Zn2": {"Vzz_1e21_V_per_m2": 3.66, "asymmetry": 0.07, "isotope": "67Zn", "quadrupole_coupling_size_MHz": 10.8, "highest_NQR_line_MHz": 3.24}, "Zn3": {"Vzz_1e21_V_per_m2": 3.25, "asymmetry": 0.16, "isotope": "67Zn", "quadrupole_coupling_size_MHz": 9.58, "highest_NQR_line_MHz": 2.86}}}, "ground_state": {"method": "r²SCAN", "program": "dft", "energy_above_hull_meV_per_atom": 62, "magnetic_order": "none"}, "notes_on_the_results": {"notes": ["At Cu, a coarser mesh of k-points changes the gradient by 5%.", "By Löwdin's projections, Cu's d orbitals hold 9.81 electrons, and dxy + dx²−y² − (dxz + dyz)/2 − dz² is −0.02, with z along the axis of Vzz. These counts move charge from anions to cations, so they compare only between sites with like neighbours, and to about 0.03 electron. A positive imbalance makes Vzz more positive, but uneven p orbitals, which aren't counted, often outweigh it.", "At Ca1, Ca2, Zn1, Zn2 and Zn3, a coarser mesh of k-points may change the gradient by up to a quarter, or by 0.04 × 10²¹ V/m² where it is small.", "Where the asymmetry is near 1, Vzz's sign and axis say little."]}, "run_times": {"this_property": ["r²SCAN single point with electric field gradients, 2 runs (16 atoms): 23 s (288 k-points) and 67 s (600 k-points) on 16 vCPUs (Intel Xeon).", "r²SCAN single point (16 atoms, 288 k-points): 45 s on 16 vCPUs (Intel Xeon).", "Together these used 36 vCPU-minutes."]}}